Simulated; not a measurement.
{"formula": "CaSc2O4", "space_group": "Fd-3m", "property": "Seebeck coefficient against doping and temperature", "of": {"carriers": "electrons"}, "method": {"name": "Boltzmann equation at a constant relaxation time, on HSE06's bands with spin–orbit coupling, as our own script fitted them to its levels and r²SCAN's", "program": "The DFT code and BoltzTraP2 26.3.1", "known_error": "In our only tests with gaps over 1 eV in r²SCAN, on three oxides and TiCoSb, whose gaps reach 2.2 eV, it fell short of all 14 measured coefficients, typically by a third."}, "notes": ["BoltzTraP2 interpolated the bands from 81 k-points that symmetry leaves distinct, and misses further points near the edges by about 3 meV.", "Each mass is that of one parabolic band with as many electrons and the same conductivity or Seebeck coefficient.", "While one sign of carrier conducts, the coefficient depends on how the relaxation time changes with energy, and not on its length. The second set of values has scattering in proportion to the density of states, which in doped crystals missed measurements by more, nearly always falling short, and sometimes had the wrong sign.", "The highest power factor is sought among the dopings of 10¹⁷ to 10²¹ per cm³ that give the coefficient the carriers' own sign, and leave the Fermi level within 0.5 eV of the gap.", "Doping only moves the Fermi level in the static crystal's bands, which is crude at 10²¹ per cm³. Phonon drag and polarons are left out, and whether the crystal can be so doped or so heated isn't calculated.", "The remaining notes are on the crystal's structure and ground state.", "The gap in r²SCAN is typically 20 to 30% too narrow, by our tests."], "values": {"net_doping_per_cm3": [1e+18, 1e+19, 1e+20, 1e+21], "seebeck_coefficient_microvolt_per_K": {"300 K": [-531, -334, -153, -42], "600 K": [-623, -425, -234, -81], "900 K": [-677, -479, -284, -114]}, "seebeck_coefficient_with_scattering_by_density_of_states_microvolt_per_K": {"300 K": [-479, -284, -113, -23], "600 K": [-572, -374, -186, -48], "900 K": [-624, -426, -233, -72]}, "conductivity_over_relaxation_time_1e18_per_ohm_m_s": {"300 K": [0.033, 0.33, 3.2, 30], "600 K": [0.032, 0.32, 3.1, 29], "900 K": [0.03, 0.3, 3.0, 28]}, "fermi_level_above_the_conduction_band_bottom_eV": {"300 K": [-0.1, -0.03, 0.05, 0.25], "600 K": [-0.25, -0.12, 0.01, 0.24], "900 K": [-0.42, -0.24, -0.05, 0.23]}, "conductivity_mass_in_electron_masses": {"300 K": [0.85, 0.85, 0.87, 0.95], "600 K": [0.89, 0.89, 0.9, 0.98], "900 K": [0.92, 0.93, 0.93, 1.0]}, "seebeck_mass_in_electron_masses": {"300 K": [1.3, 1.3, 1.3, 1.4], "600 K": [1.4, 1.4, 1.4, 1.4], "900 K": [1.4, 1.4, 1.4, 1.4]}, "highest_power_factor_over_relaxation_time_1e10_W_per_m_K2_s": {"300 K": 7.6, "600 K": 21, "900 K": 38}, "doping_at_that_power_factor_per_cm3": {"300 K": 1e+20, "600 K": 4e+20, "900 K": 7e+20}, "seebeck_coefficient_at_that_power_factor_microvolt_per_K": {"300 K": -130, "600 K": -136, "900 K": -141}, "gap_of_these_bands_eV": 5.57}, "structure": {"origin_choice": 2, "cell": {"a": 9.068}, "sites": [["Ca", "8a", 0.125, 0.125, 0.125], ["Sc", "16d", 0.5, 0.5, 0.5], ["O", "32e", 0.2662, 0.2662, 0.2662]], "relaxed_in": "r²SCAN", "starting_structure": "a calculated one from the Open Quantum Materials Database"}, "ground_state": {"method": "r²SCAN", "program": "dft", "energy_above_hull_meV_per_atom": 25, "magnetic_order": "none"}, "notes_on_the_results": {"notes": ["The bands are r²SCAN's, corrected by a fit to HSE06's own levels at 34 k-points. Near the edges the fit misses a point that is left out of it by about 2 meV, on average.", "The bands have a gap of 5.57 eV, against a gap of 4.31 eV in r²SCAN with spin–orbit coupling.", "Within 0.3 eV of their bottom, the conduction bands have minima at Γ (one valley, shared by 2 bands).", "The remaining notes are on the crystal's structure and ground state.", "The crystal lies 25 meV per atom above another structure of this formula, a measured one (COD 1528585) in space group Pnma."]}, "run_times": {"this_property": ["r²SCAN+SOC single point with band energies, 4 runs (14 atoms, 4×4×4 k-mesh): from 6 s (bands at 16 k-points) to 20 s (bands at 79 k-points) on 16 vCPUs, summing to 40 s.", "r²SCAN+SOC single point with band energies (14 atoms, 4×4×4 k-mesh, bands at 4 k-points): 12 s on 4 vCPUs (AMD EPYC).", "Gaussian-process model of a hybrid's correction to the bands, 3 runs: 1 to 2 s each on 4 vCPUs (AMD EPYC), summing to 4 s.", "HSE06+SOC single point with band energies, 2 runs (14 atoms, 3×3×3 k-mesh, light settings): 74 s (bands at 12 k-points) and 1.7 min (bands at 18 k-points) on 16 vCPUs (AMD EPYC).", "BoltzTraP2, band interpolation and Boltzmann transport (14 atoms, 13 bands, 81 irreducible k-points): 7 s on 4 vCPUs (AMD EPYC).", "BoltzTraP2, band interpolation and search for valleys (14 atoms, 13 bands, 81 irreducible k-points): 3 s on 4 vCPUs (AMD EPYC).", "Together these used 60 vCPU-minutes."]}}